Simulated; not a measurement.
{"formula": "SrCoF5", "space_group": "C2/c", "property": "lattice thermal conductivity", "of": {"temperature_K": 600}, "method": {"name": "the phonons' Boltzmann equation with three-phonon, four-phonon and isotope scattering but none by spins, and wave-like tunnelling between branches, on forces from r²SCAN+U", "program": "The DFT code, phono3py 4.13 and FourPhonon 1.3, with our own scripts for the force constants", "known_error": "In our tests near 300 K, some in PBEsol, crystals that were too anharmonic for this method or had imaginary modes came out at 0.3 to 4 times the measured value."}, "notes": ["The crystal is taken as perfectly ordered, and any mixing of its elements on one kind of site, as in a solid solution, would usually lower the conductivity, and greatly if their masses differ widely.", "The forces are those of the antiferromagnetic state that was calculated, at 0 K. Heat that the spins carry is left out, and so is their scattering of phonons. That scattering would lower the lattice's part, above all where the spins are disordered. In our test at 300 K, MnF₂, MnO and MnTe, and NiO and Fe₂O₃ with a U, came out at 0.7 to 1.4 times their measured conductivities, but Cr₂O₃ at 3.4 times.", "An element's sites are numbered in the order in which the structure lists them.", "Wavevectors q are in the reciprocal axes of the conventional cell.", "The remaining notes are on the crystal's structure and ground state.", "In our tests on five chlorides and bromides, the gap in r²SCAN with a U was up to 1.5 eV too narrow. We have tested no fluoride, whose gap may be several eV too narrow.", "r²SCAN+U can choose the wrong magnetic order, or give one to a crystal that really has none."], "caution": "Some of these results are doubtful; see the notes after them.", "values": {"conductivity_W_per_m_K": null}, "structure": {"cell": {"a": 9.311, "b": 6.69, "c": 7.828, "beta": 114.82}, "sites": [["Sr", "4e", 0, 0.4514, 0.25], ["Co", "4a", 0, 0, 0], ["F", "4e", 0, 0.0664, 0.25], ["F", "8f", 0.0124, 0.2887, 0.9728], ["F", "8f", 0.2151, 0.0189, 0.6098]], "relaxed_in": "r²SCAN+U (U = 2.3 eV on Co)", "starting_structure": "a calculated one from the Alexandria database"}, "ground_state": {"method": "r²SCAN+U", "program": "dft", "energy_above_hull_meV_per_atom": 0, "magnetic_order": "antiferromagnetic"}, "notes_on_the_results": {"notes": ["The conductivity isn't settled, since at 600 K the calculated widths of its phonons are on average 32.4% of their frequencies, counting none as over 100%, and we trust this perturbation theory only up to 8%. Without four-phonon scattering, whose calculated rates are unsure once they are so high, the mean width would be 10.6%. The fitted force constants give no imaginary phonon.", "The solution itself came to 0.79 W/(m K), as a mean over directions. That and the figures below may be far off, and count as no values. In our tests, crystals that were too anharmonic mostly came out at 0.4 to 0.9 times their measured conductivities, but CuI at 4 times. The force constants were fitted to the forces in 100 randomly displaced supercells, with Born charges found by perturbation theory with PBEsol+U, on the crystal as relaxed in that, with a U of 3.32 eV on Co.", "By direction, the solution came to 0.85 W/(m K) along a, 0.67 along b and 0.86 along c.", "The heat capacity is 2.51 MJ/(m³ K). In displacements as large as classical thermal motion's, the cubic forces are 29% of the harmonic ones. The strongest bonds set that figure, which says little of a loosely held atom. Over all the modes, most of which carry little heat, the phonons' widths are on average 32.4% of their frequencies, and would be 10.6% without four-phonon scattering. Four-phonon collisions make 49% of the scattering of those that carry the heat.", "Half of the heat is carried by phonons below 136 cm⁻¹, and nine tenths below 407, in a spectrum that reaches 672. Half is carried by free paths of over 0.32 nm, in modes that hold 9.8% of the heat capacity. Half is carried by phonons that are faster than 2.0 km/s, and half by those that live longer than 0.17 ps. These medians follow whichever modes still carry the heat, so more scattering can raise them.", "By frequency, in steps of 50 cm⁻¹ from zero, the shares of the heat are 13, 23, 18, 10, 9, 6, 8, 2, 2 and 5%, with 4% above 500. By branch, counted from the lowest at each wavevector, the first 6 carry 9, 3, 3, 3, 5 and 9%, and the other 36 together 67%.", "These are the 8 modes with the largest shares of the heat on this mesh of 630 wavevectors, each with its number of equivalent wavevectors, its frequency, speed and lifetime, and their joint share: branch 1 at q = (1/5, 0, −1/7), ×2, 21 cm⁻¹, 3.0 km/s, 3.7 ps, 1.8%; branch 1 at q = (0, 1/9, 0), ×2, 9 cm⁻¹, 1.6 km/s, 11 ps, 1.1%; branch 1 at q = (1/5, 1/9, −1/7), ×4, 25 cm⁻¹, 2.7 km/s, 1.6 ps, 1.0%; branch 3 at q = (1/5, 1/9, −1/7), ×4, 37 cm⁻¹, 6.0 km/s, 0.31 ps, 1.0%; branch 1 at q = (0, 2/9, 1/7), ×4, 26 cm⁻¹, 4.8 km/s, 0.56 ps, 0.8%; branch 1 at q = (1/5, 1/9, 0), ×4, 20 cm⁻¹, 2.7 km/s, 1.2 ps, 0.8%; branch 1 at q = (1/5, 0, 0), ×2, 11 cm⁻¹, 1.2 km/s, 8.7 ps, 0.7%; branch 31 at q = (0, 1/9, 1/7), ×4, 316 cm⁻¹, 5.7 km/s, 0.21 ps, 0.4%. The modes nearest Γ also stand for the longer waves that the mesh misses, so their shares, and those of the lowest frequencies, depend on the mesh. The four-phonon rates are sampled at random, so the lifetime and share of a mode that is scattered mostly that way can be far off.", "It would be 76% higher without four-phonon scattering, the same with one isotope of each element, and the same by relaxation times, which treat every collision as resisting the flow. Tunnelling between modes gives 72% of it, or 0.57 W/(m K), which is left out of the shares of the heat above. In grains of 100 nm, whose walls scatter every phonon, it is 0.79 W/(m K), or 100% as much. That includes 0.57 W/(m K) of tunnelling, which was calculated again with the walls' scattering added to the modes' widths. Of the heat in those grains, tunnelling aside, half is carried below 138 cm⁻¹ and nine tenths below 409, and the lowest three branches carry 15%. With tunnelling, the conductivity within such a grain is 0.84 W/(m K) along a, 0.66 along b and 0.86 along c. Tunnelling isn't calculated again for the mean values without four-phonon scattering and with one isotope of each element, but is held at 0.57 W/(m K).", "By the fitted force constants, the lowest optical mode at Γ is 19 cm⁻¹, with 100% of its kinetic energy on F (51% on F3 and 48% on F2); and the lowest mode of the waves that double the cell, at q = (1/2, 1/2, 0), is 24 cm⁻¹, with 99% of its kinetic energy on F (58% on F3 and 24% on F1). Under 40 cm⁻¹ the fit can be off by tens of cm⁻¹, and can hide a weak instability. A mode can be low because its atoms are heavy, so these shares needn't show which atom is held most loosely.", "At 600 K its phonons are strongly damped. Heat then also shifts their frequencies, which is left out, and can change the value by a third or more.", "In its harmonic spectrum, by frozen waves, a mode at Γ or on the zone's boundary is too soft, beside the calculation's noise, to be sure of its frequency or that it's real.", "The remaining notes are on the crystal's structure and ground state.", "Learned potentials relaxed some other structures of this formula and put them higher, and DFT didn't calculate them, so one may still be lower."]}, "run_times": {"this_property": ["Drawing of randomly displaced supercells: 2 s on 4 vCPUs (AMD EPYC).", "r²SCAN+U single point, 102 runs (spin-polarised): from 13 s (42 atoms, 2×2×2 k-mesh) to 48 s (70 atoms, 9 k-points) on 16 vCPUs, summing to 49 min.", "r²SCAN+U single point, 2 runs (42 atoms, 4 k-points, spin-polarised): 34 to 35 s each on 4 vCPUs (AMD EPYC).", "PBEsol+U single point, 4 runs (14 atoms, spin-polarised): from 9 s (30 k-points, light settings) to 14 s (48 k-points) on 4 vCPUs (AMD EPYC), summing to 46 s.", "PBEsol+U single point (14 atoms, 192 k-points, spin-polarised): 18 s on 16 vCPUs (AMD EPYC).", "PBEsol+U search for the lowest filling of the orbitals, 2 runs (14 atoms, 15 k-points, spin-polarised, light settings): 7 to 8 s each on 4 vCPUs (AMD EPYC).", "PBEsol+U relaxation (14 atoms, 48 k-points, spin-polarised, 5 steps): 11 s on 16 vCPUs (AMD EPYC).", "PBEsol+U single point with band energies, 3 runs (14 atoms, 192 k-points, spin-polarised): from 17 s (bands at 48 k-points) to 28 s (bands at 179 k-points) on 16 vCPUs (AMD EPYC), summing to 63 s.", "PBEsol+U DFPT permittivity and Born charges with their ground state (14 atoms, 75 k-points, further k-points of its own for the field's response, spin-polarised): 72 s on 16 vCPUs (AMD EPYC).", "phono3py and FourPhonon, phonon Boltzmann transport with three-phonon scattering and randomly sampled four-phonon processes, after a fit of force constants to given forces (14 atoms, 630 three-phonon q-points): 6.6 min on 16 vCPUs (AMD EPYC).", "Together these used 16 vCPU-hours."]}}